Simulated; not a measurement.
{"material": "AlN with B on 8.33% of the cation sites, as a (0001) film at -2% biaxial strain", "series": ["AlN with 4 X on cation sites, in a cell of 48 formula units, as a film at -2% strain: the element X changes", "AlN with n B on cation sites, in a cell of 48 formula units, as a film at -2% strain: the number n changes", "AlN with 4 B on cation sites, in a cell of 48 formula units, as a film: the strain changes", "Wurtzites with 4 B on cation sites, in a cell of 48 formula units, as a film at -2% strain: the host changes"], "method": "Plane-wave PAW DFT in our DFT code, with static nuclei, in a neutral periodic cell of 48 formula units, Al44B4N48. Structures were searched with the learned potential PET-MAD, which also proposed the steps, and relaxed on r²SCAN+rVV10's forces at the k-point (¼, ¼, ¼). Values in r²SCAN, PBEsol and LDA are each relaxed again in that functional, on its own lattice, and HSE06's are single points on the r²SCAN+rVV10 structures. Energies, gaps and charges are taken on four k-points that include Γ, after a search for lower electronic states, which also tries spin in the main method, and in the others if the gap is narrow. A gap is between the last filled and the first empty level there, a defect's included. The smooth cutoff is centred at 570 eV, or 510 eV in HSE06. The film is a bulk cell with no surfaces, whose plane is held at this strain from the same composition's stress-free wurtzite phase (positive is tensile). Its height is free. The cations are in one fixed quasi-random arrangement. Coordinations are Hoppe's effective ones, with their weighted bond lengths. The dopants' and vacancies' sites aren't searched again in the reversed state, so it can differ in energy. Uniform reversal is a climbing elastic band on which the columns of atoms along c are held in step. The atoms are otherwise free. A barrier is its top over the starting state. That top wasn't tested for a second unstable direction, so a lower way may lie beside it. The polarisation is half the charge that a reversal moves along c, by Berry phases. Those phases, and the images' and the reversed state's energies, are at (¼, ¼, ¼). The steepest slope is the field along c at which the band's own path would run downhill throughout. Nothing is relaxed in a field, so it only estimates the intrinsic coercive field. Real films switch by nuclei and moving walls, at lower fields. The free path holds no atoms, and its barrier depends on the cell's size. It was searched with PET-MAD, on which its way between the saddles rests. The other methods have only the saddle that is highest in the main one.", "known_errors": ["The checks against measurements give mean differences, for r²SCAN+rVV10 unless another method is named. Our marks were set beforehand. A value's is in brackets, and changes between compositions or stresses have to be within 50% of their size, with 80% going the right way.", "The polarisation, against the remanent one of AlScN, AlBN, AlYN, AlGdN, GaScN and ZnMgO films: 7% off on 15 values (mark 10%); the changes are 37% off; 6 of 6 go the right way. This met our marks.", "The steepest slope of a uniform reversal's energy against its polarisation, in stress-free cells, against alloy films' coercive fields: 4.0 times as large on 9 values (mark 50%). This missed our marks. In clamped AlScN it's 6 times. Films switch by nuclei and moving walls.", "That slope's relative changes, against those of coercive fields: the changes are 39% off; 12 of 14 go the right way. This met our marks.", "Barriers have no measured values. Other dopants weren't checked, nor the effects of vacancies.", "VASP's r²SCAN+rVV10 differs by 1% on 6 barriers (of 228 meV per formula unit on average).", "In undoped crystals, on 24 barriers (of 409 meV per formula unit on average), the differences from the RPA are 3% for r²SCAN+rVV10, 4% for r²SCAN, 8% for PBEsol, 4% for LDA and 2% for HSE06.", "The free path is searched twice, the second time harder, and the lower sound one is kept. ", "Our DFT code warns that the Berry phases' mesh is coarse, but 2×2×4 k-points changed 7 polarisations by 0.2% at most.", "Another quasi-random arrangement of the dopants changed 12 uniform barriers by 4% on average, and 19 meV per formula unit at most."], "starting_state": {"r²SCAN+rVV10": {"a_A": 3.0, "c_A": 4.96, "c_over_a": 1.653, "mean_u": 0.3766, "least_and_most_buckling_of_a_column_A": [0.56, 0.72], "volume_per_cation_site_A3": 19.33, "by_element": {"Al": {"coordination": 4.0, "bond_A": 1.864, "bader_charge_e": 2.5}, "B": {"coordination": 3.9, "bond_A": 1.641, "bader_charge_e": 2.21}, "N": {"coordination": 3.8, "bond_A": 1.831, "bader_charge_e": -2.48}}, "mean_stress_in_the_plane_GPa": -11.0}, "gap_eV": {"r²SCAN+rVV10": 5.26, "HSE06": 6.03}}, "uniform_reversal": {"by the layered hexagonal structure": {"motion": "Each buckled layer flattens, and buckles the other way.", "barrier_meV_per_formula_unit": {"r²SCAN+rVV10": 527.4, "r²SCAN": 521.1, "PBEsol": 502.0, "LDA": 521.4, "HSE06": 520.3}, "polarisation_uC_per_cm2": {"r²SCAN+rVV10": 148.3, "r²SCAN": 147.9, "PBEsol": 147.6, "LDA": 150.1}, "steepest_slope_as_a_field_there_and_back_MV_per_cm": {"r²SCAN+rVV10": [46.0, 46.2], "r²SCAN": [46.4, 46.7], "PBEsol": [43.0, 43.2], "LDA": [45.0, 45.3]}, "reversed_state's_energy_meV_per_formula_unit": {"r²SCAN+rVV10": 0.0, "r²SCAN": 0.0, "PBEsol": 0.0, "LDA": 0.0}, "r²SCAN+rVV10": {"anions'_mean_travel_against_the_cations_A": 1.224, "effective_charge_of_an_anion_over_that_travel_e": -2.92, "images": {"charge_switched_uC_per_cm2": [0.0, 6.3, 19.7, 41.6, 71.7, 108.4, 149.1, 187.9, 223.4, 253.4, 276.0, 290.2, 296.7], "energy_meV_per_formula_unit": [0.0, 17.1, 79.2, 198.8, 352.6, 480.6, 527.9, 483.7, 361.7, 208.2, 83.8, 17.7, 0.0], "largest_force_left_eV_per_A": 0.08}}, "top": {"r²SCAN+rVV10": {"a_A": 3.0, "c_A": 4.781, "c_over_a": 1.594, "mean_u": 0.5006, "least_and_most_buckling_of_a_column_A": [-0.01, 0.01], "volume_per_cation_site_A3": 18.63, "by_element": {"Al": {"coordination": 3.3, "bond_A": 1.785, "bader_charge_e": 2.52}, "B": {"coordination": 3.0, "bond_A": 1.459, "bader_charge_e": 2.32}, "N": {"coordination": 3.0, "bond_A": 1.72, "bader_charge_e": -2.5}}, "mean_stress_in_the_plane_GPa": -39.2}, "gap_eV": {"r²SCAN+rVV10": 4.46, "HSE06": 5.17}}}}, "lowest_free_path_found": {"search": "PET-MAD relaxed 10 paths, towards 1 reversed state. The one that was kept, by its r²SCAN+rVV10 top, began as the route by the layered hexagonal structure, taken by single columns. It has 24 high summits in PET-MAD, of which r²SCAN+rVV10 refined 1.", "barrier_meV_per_formula_unit": {"r²SCAN+rVV10": 92.2, "r²SCAN": 87.5, "PBEsol": 91.2, "LDA": 95.3, "HSE06": 88.7}, "r²SCAN+rVV10": {"barrier_eV_per_cell": 4.43, "barrier_over_the_lowest_uniform_one": 0.17, "columns_at_the_top": {"under a fifth of the way": 7, "on their way": 1, "over four fifths of the way": 16}}, "top": {"r²SCAN+rVV10": {"a_A": 3.0, "c_A": 5.067, "c_over_a": 1.689, "mean_u": 0.5449, "least_and_most_buckling_of_a_column_A": [-0.71, 0.77], "volume_per_cation_site_A3": 19.75, "by_element": {"Al": {"coordination": 3.9, "bond_A": 1.856, "bader_charge_e": 2.5}, "B": {"coordination": 3.8, "bond_A": 1.625, "bader_charge_e": 2.22}, "N": {"coordination": 3.7, "bond_A": 1.822, "bader_charge_e": -2.48}}, "mean_stress_in_the_plane_GPa": -11.9}, "gap_eV": {"r²SCAN+rVV10": 4.71, "HSE06": 5.46}}}, "changes": {"from": "AlN with B on 8.33% of the cation sites, as a (0001) film at 0% biaxial strain", "the barrier to uniform reversal by the layered hexagonal structure, in meV per formula unit": {"r²SCAN+rVV10": 127.5, "r²SCAN": 121.0, "PBEsol": 128.4, "LDA": 135.8, "HSE06": 124.7, "methods_agree_on_the_sign": "yes"}, "the barrier on the lowest free path found, in meV per formula unit": {"r²SCAN+rVV10": 6.6, "r²SCAN": 5.8, "PBEsol": 7.1, "LDA": 7.5, "HSE06": 6.3, "methods_agree_on_the_sign": "yes"}, "the polarisation that reverses by the layered hexagonal structure, in μC/cm²": {"r²SCAN+rVV10": 9.4, "r²SCAN": 9.3, "PBEsol": 9.9, "LDA": 10.2, "methods_agree_on_the_sign": "yes"}}, "r²SCAN+rVV10_structure_at_the_top_by_the_layered_hexagonal_structure": {"cell_A": [[9.0, 0.0, 0.0], [0.0, 10.392, 0.0], [0.0, 0.0, 9.563]], "fractional_positions": {"Al": "0.9954 0.9993 0.9692; 0.1607 0.2508 0.9570; 0.9976 0.1671 0.2439; 0.1668 0.4140 0.2143; 0.0115 0.9962 0.4689; 0.1826 0.2468 0.4833; 0.0010 0.1653 0.6952; 0.1793 0.4200 0.7213; 0.9982 0.5007 0.9698; 0.1639 0.7482 0.9847; 0.9917 0.6686 0.2387; 0.1692 0.9195 0.2097; 0.0131 0.5004 0.4692; 0.1824 0.7487 0.4527; 0.0066 0.6681 0.6996; 0.1732 0.9156 0.7284; 0.3344 0.0006 0.9700; 0.5074 0.2544 0.9994; 0.3314 0.1619 0.1971; 0.4981 0.4284 0.2178; 0.4827 0.2508 0.4400; 0.3420 0.1754 0.7454; 0.3391 0.4954 0.9766; 0.5067 0.7476 0.9414; 0.3449 0.6664 0.1979; 0.5051 0.9061 0.1988; 0.4860 0.7484 0.4972; 0.3349 0.6555 0.7406; 0.4973 0.9231 0.7369; 0.6723 0.0025 0.9715; 0.8325 0.2506 0.9590; 0.6686 0.1668 0.2420; 0.8283 0.4260 0.2446; 0.6484 0.9986 0.4655; 0.8318 0.2539 0.4752; 0.6559 0.1777 0.6914; 0.8257 0.4202 0.6938; 0.6707 0.5016 0.9738; 0.8341 0.7489 0.9422; 0.8272 0.9071 0.2452; 0.6459 0.5045 0.4667; 0.8271 0.7470 0.4914; 0.6609 0.6580 0.7136; 0.8296 0.9213 0.6938", "B": "0.3339 0.9960 0.4687; 0.5000 0.4150 0.7255; 0.3343 0.4975 0.4612; 0.6676 0.6686 0.2222", "N": "0.9966 0.9955 0.2386; 0.1681 0.2471 0.2298; 0.0041 0.1702 0.4712; 0.1968 0.4231 0.4809; 0.0040 0.9964 0.7001; 0.1696 0.2498 0.7110; 0.9975 0.1648 0.9686; 0.1640 0.4177 0.9558; 0.0031 0.4993 0.2411; 0.1710 0.7492 0.2252; 0.0030 0.6745 0.4613; 0.1948 0.9230 0.4668; 0.0027 0.4992 0.6984; 0.1749 0.7472 0.7128; 0.9976 0.6661 0.9777; 0.1617 0.9152 0.9719; 0.3396 0.9945 0.1807; 0.4985 0.2509 0.2253; 0.3360 0.1364 0.4697; 0.4704 0.4250 0.4343; 0.3329 0.0077 0.7588; 0.4966 0.2766 0.7141; 0.3354 0.1756 0.9734; 0.5107 0.4192 0.0078; 0.3248 0.5018 0.1864; 0.5259 0.7360 0.2176; 0.3346 0.6375 0.4706; 0.4695 0.9194 0.4681; 0.3625 0.4861 0.7542; 0.4931 0.7542 0.7216; 0.3357 0.6695 0.9691; 0.5080 0.9141 0.9681; 0.6633 0.9989 0.2368; 0.8317 0.2567 0.2321; 0.6578 0.1727 0.4680; 0.8276 0.4260 0.4714; 0.6610 0.0071 0.7009; 0.8328 0.2506 0.7026; 0.6663 0.1672 0.9661; 0.8345 0.4166 0.9677; 0.6671 0.5274 0.2336; 0.8082 0.7371 0.2233; 0.6575 0.6689 0.5086; 0.8290 0.9179 0.4700; 0.6399 0.4830 0.7069; 0.8355 0.7502 0.7109; 0.6703 0.6616 0.9271; 0.8325 0.9134 0.9697"}}, "run_times": ["one route's r²SCAN+rVV10 relaxations and elastic bands in our DFT code, with starts and steps from PET-MAD (96 atoms): 658 s on 8 vCPUs (AMD EPYC).", "a search for paths with PET-MAD, and its r²SCAN+rVV10 saddles in our DFT code, 2 runs (96 atoms): 2,302 to 6,109 s each on 16 vCPUs (AMD EPYC).", "r²SCAN+rVV10 single points in our DFT code, with a search for lower electronic states and Bader charges (96 atoms): 176 s on 16 vCPUs (AMD EPYC).", "the phases, bands and saddle relaxed again in r²SCAN, in our DFT code, with steps from PET-MAD (96 atoms): 626 s on 8 vCPUs (AMD EPYC).", "r²SCAN single points in our DFT code, with a search for lower electronic states (96 atoms): 43 s on 16 vCPUs (AMD EPYC).", "the phases, bands and saddle relaxed again in PBEsol, in our DFT code, with steps from PET-MAD (96 atoms): 428 s on 8 vCPUs (AMD EPYC).", "PBEsol single points in our DFT code, with a search for lower electronic states (96 atoms): 27 s on 16 vCPUs (AMD EPYC).", "the phases, bands and saddle relaxed again in LDA, in our DFT code, with steps from PET-MAD (96 atoms): 530 s on 8 vCPUs (AMD EPYC).", "LDA single points in our DFT code, with a search for lower electronic states (96 atoms): 18 s on 16 vCPUs (AMD EPYC).", "HSE06 single points in our DFT code, with a search for lower electronic states (96 atoms): 24 s on one H200.", "r²SCAN+rVV10 single points in our DFT code, with a search for lower electronic states and Berry phases (96 atoms): 90 s on 16 vCPUs (AMD EPYC).", "r²SCAN single points in our DFT code, with a search for lower electronic states and Berry phases (96 atoms): 77 s on 16 vCPUs (AMD EPYC).", "PBEsol single points in our DFT code, with a search for lower electronic states and Berry phases (96 atoms): 54 s on 16 vCPUs (AMD EPYC).", "LDA single points in our DFT code, with a search for lower electronic states and Berry phases (96 atoms): 47 s on 16 vCPUs (AMD EPYC)."]}